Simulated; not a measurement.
{"formula": "Sc2ZrAu2", "space_group": "P4/mbm", "property": "Mössbauer parameters", "of": {"nucleus": "197Au"}, "method": {"name": "r²SCAN", "program": "dft", "known_error": "Those of linear gold(I) were 11 to 38% too small, and those of square-planar gold(III) up to 1.9 mm/s off, most of all where the measured one is near zero."}, "notes": ["Spin–orbit coupling is left out, which can move the gradients at and beside Au. In our tests it moved some heavy elements' by next to nothing, and Bi's in Bi₂Se₃ by over half.", "The line was fitted to shifts from −1.47 to +2.45 mm/s, so one outside that range may be further off."], "structure": {"cell": {"a": 7.787, "c": 3.406}, "sites": [["Sc", "4g", 0.1642, 0.6642, 0], ["Zr", "2b", 0, 0, 0.5], ["Au", "4h", 0.3663, 0.8663, 0.5]], "relaxed_in": "r²SCAN", "starting_structure": "a calculated one from the Alexandria database"}, "values": {"sites": {"Au": {"isomer_shift_mm_per_s": null, "quadrupole_splitting_mm_per_s": 3.71, "Vzz_1e21_V_per_m2": 34.8, "asymmetry": 0.18, "Vzz_axis": "along c"}}}, "ground_state": {"method": "r²SCAN", "program": "dft", "energy_above_hull_meV_per_atom": 66, "magnetic_order": "none"}, "notes_on_the_results": {"notes": ["The parameters are for atoms at rest. Velocities are for the γ ray of 77.3 keV. The splitting has the sign of eQVzz, for the ground level's tabulated quadrupole moment Q of +547 mb (Stone, IAEA, INDC(NDS)-0833, 2021).", "At Au the isomer shift comes out as +6.67 mm/s.", "By Löwdin's projections in the DFT code, Au's d orbitals hold 9.55 electrons, and dxy + dx²−y² − (dxz + dyz)/2 − dz² is −0.06, with z along the axis of Vzz. These counts move charge from anions to cations, so they compare only between sites with like neighbours, and to about 0.03 electron. A positive imbalance makes Vzz more positive, but uneven p orbitals, which aren't counted, often outweigh it.", "The isomer shift is against a source in Pt, from the density at the nucleus by a straight line that is fitted to the measured shifts of 12 sites. It misses those by nearly a fifth of their range, so the shift isn't given as a value."]}, "run_times": {"this_property": ["r²SCAN single point with electric field gradients (10 atoms, 1,944 k-points): 2.3 min on 4 vCPUs (Intel Xeon).", "r²SCAN single point with electric field gradients on a coarser k-mesh as a check (10 atoms, 832 k-points): 58 s on 4 vCPUs (Intel Xeon).", "r²SCAN single point (10 atoms, 450 k-points): 56 s on 4 vCPUs (Intel Xeon).", "Together these used 17 vCPU-minutes."]}}